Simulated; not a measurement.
{"formula": "C10H10ClNO", "space_group": "P2_1", "property": "effective masses", "method": {"name": "r²SCAN+rVV10 without spin–orbit coupling or phonons, as the bare bands' conductivity masses, averaged over each edge's carriers at 300 K", "program": "The DFT code and BoltzTraP2 26.3.1"}, "notes": ["A carrier's mass is the harmonic mean over directions.", "The distance to the next band is the least at one k-point, among the states within 0.1 eV of the edge.", "Coordinates of k are in the reciprocal axes of the conventional cell.", "The remaining notes are on the crystal's structure and ground state.", "In a crystal of molecules, the gap in r²SCAN+rVV10 was typically 35 to 45% narrower than by G₀W₀ in our tests."], "values": {"electron_mass_mₑ": 5.5, "electron_masses_by_direction_mₑ": {"at 3° from the normal to the bc plane": 2.6, "at 3° from c": 7.7, "along b": 36}, "electron_density_of_states_mass_mₑ": 6.2, "effective_density_of_conduction_states_at_300_K_per_cm3": 3.9e+20, "conduction_bottom_at": "zone-boundary point k = (0.5, 0, −0.5)", "distance_to_the_next_conduction_band_eV": 0.0, "hole_mass_mₑ": 3.0, "hole_masses_by_direction_mₑ": {"along c": 1.5, "normal to the bc plane": 3.8, "along b": 20}, "hole_density_of_states_mass_mₑ": 3.7, "effective_density_of_valence_states_at_300_K_per_cm3": 1.8e+20, "valence_top_at": "zone-boundary point k = (0.5, 0, 0)", "distance_to_the_next_valence_band_eV": 0.0}, "structure": {"cell": {"a": 5.15, "b": 13.291, "c": 6.596, "beta": 99.69}, "sites": [["C", "2a", 0.0015, 0, 0.4125], ["C", "2a", 0.0832, 0.4658, 0.4136], ["C", "2a", 0.0983, 0.5897, 0.6801], ["C", "2a", 0.2765, 0.5201, 0.3314], ["C", "2a", 0.2843, 0.6474, 0.6025], ["C", "2a", 0.3233, 0.2606, 0.5889], ["C", "2a", 0.3729, 0.4829, 0.1581], ["C", "2a", 0.3492, 0.1264, 0.831], ["C", "2a", 0.3792, 0.6123, 0.4239], ["C", "2a", 0.4395, 0.0357, 0.9216], ["H", "2a", -0.0045, 0.8983, 0.6658], ["H", "2a", 0.032, 0.6177, 0.8173], ["H", "2a", 0.1437, 0.9569, 0.3442], ["H", "2a", 0.1774, 0.2819, 0.6824], ["H", "2a", 0.2041, 0.1725, 0.8895], ["H", "2a", 0.2346, 0.254, 0.4283], ["H", "2a", 0.2941, 0.4124, 0.0907], ["H", "2a", 0.286, 0.75, 0.8128], ["H", "2a", 0.3578, 0.0077, 0.0515], ["H", "2a", 0.4817, 0.3155, 0.6059], ["O", "2a", 0.3758, 0.7333, 0.6926], ["N", "2a", 0.4335, 0.1626, 0.6653], ["Cl", "2a", 0.12, 0.7984, 0.036]], "relaxed_in": "r²SCAN+rVV10", "starting_structure": "a measured one from the Crystallography Open Database"}, "ground_state": {"method": "r²SCAN+rVV10", "program": "dft", "energy_above_hull_meV_per_atom": 203, "magnetic_order": "none"}, "notes_on_the_results": {"on_the_method": {"known_error": "We have no test on crystals of molecules or on bands as narrow as its electrons' and holes', whose masses depend strongly on the functional, and whose real carriers often hop as small polarons."}}, "run_times": {"this_property": ["r²SCAN+rVV10 single point with band energies, 5 runs (46 atoms, 20 k-points): from 14 s (bands at 28 k-points) to 69 s (bands at 320 k-points) on 16 vCPUs, summing to 3.2 min.", "BoltzTraP2, band interpolation and Boltzmann transport (46 atoms, 4 bands, 225 irreducible k-points): 3 s on 4 vCPUs (AMD EPYC).", "Together these used 52 vCPU-minutes."]}}